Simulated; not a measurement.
{"material": "amorphous BaHfO₃ on Ge", "family": "amorphous insulators on silicon, germanium and other cubic channels", "design": {"channel": "Ge", "host": "Ba", "guest": "Hf", "share": 0.5, "nitrogen": 0}, "what": "one periodic stack of amorphous BaHfO₃ and Ge(001), with two interfaces", "formula": "Ba23Hf23Ge88O85", "method": "A stack is periodic, with two abrupt interfaces on Ge(001), and has no native oxide, interlayer, hydrogen or fixed charge. The insulator has just enough extra anions to take the electrons of the faces' cut bonds. The insulator was melted and quenched between the faces by the learned potential PET-MAD, with every mass set to 25 u, under restraints that keep the channel whole, its back bonds free of anions, the anions apart and the film unpolarised. Then r²SCAN relaxed it for up to about eight steps at one k-point, with the channel's inner planes held, and lined up the two sides by the potentials at their atoms. The insulator's edges are medians over 6 cells of the glass alone, which PET-MAD quenched and r²SCAN relaxed. They are from PBE0 with 1/ε∞ of exact exchange, in one snapshot of PET-MAD's zero-point and 300 K vibrations. The channel's edges are HSE06's at r²SCAN's lattice, with the valence edge raised as spin–orbit coupling raises r²SCAN's. The code is our DFT code, but for the channel's lattice and spin–orbit shift and the glass's ε∞, which are VASP's.", "check_against_measurements": {"summary": "This method failed its check, against internal photoemission from one group on 12 channels and photoemission from seven groups on silicon. Between channels, a change in the insulator's conduction edge over the channel's valence edge was 0.68 eV off (root mean square), where 0.5 was allowed and predicting no change gives 0.70. A change of insulator was 0.69 eV off for electrons, against 0.64, and 0.87 for holes, against 0.92. Without silica, both were about twice as far off as predicting no change. Against internal photoemission, the conduction edges of insulators other than silica lay 0.5 eV too low on silicon, on average, and 0.5 eV too high on germanium. Barriers for holes were 0.7 eV too high on average, and Al₂O₃'s and HfO₂'s on silicon 0.9 to 2.3 eV too high. Nine of the alloy channels weren't compared, SiGe among them. The channel's gap, which the barrier for electrons subtracts, is unchecked, as are the density, the permittivity and the bonds.", "properties": {}}, "caveats": ["The potential feels no long-range field, and it sets where the ions near the interface end up, and so the interface's dipole. Melting eight pairs again in r²SCAN moved their mean barriers by up to 0.7 eV, and the standard errors leave that out.", "A stack has a gap if r²SCAN gives it over 0.3 eV at its one k-point. The others are averaged in, and the mean is unsound if they are the majority.", "By our own rule, a cell is partly crystallised if its cations' strongest Bragg peak is over half a perfect crystal's. Glassy ones have 0.15 to 0.4 of it, and some lie between.", "The hybrid's gaps of these glasses can miss those of real films by about 2 eV either way. Silica's is 9.9 eV against a measured 8.9 (Afanas'ev and Stesmans, 2000)."], "against_photoemission": "This very pair wasn't compared. In the check's HfO₂ on Ge, the insulator's conduction edge over the channel's valence edge is 0.52 eV above one group's measured value, and the barrier for holes is within 0.1 eV of what follows from that group's gap of the insulator. In the check's Hf₂La₂O₇ on Ge, the insulator's conduction edge over the channel's valence edge is 0.71 eV above one group's measured value, and the barrier for holes is 0.65 eV below what follows from that group's gap of the insulator. This design may miss by another amount.", "this_stack": {"electron_barrier_ev": 2.397, "hole_barrier_ev": 2.529, "r2scan_gap_at_one_k_point_ev": 0.548}, "mean_of_all_stacks": {"electron_barrier_ev": 2.449, "hole_barrier_ev": 2.478, "percent_with_a_gap": 90.0}, "partly_crystallised": false, "strongest_bragg_peak_of_the_cations": 0.144, "mean_atom_of_the_channel_faces": {"bonds_to_insulator_anions": 2.062, "bonds_to_insulator_cations": 0.0, "bonds_along_the_face": 0.0, "share_with_under_four_bonds": 0.062}, "largest_force_left_ev_angstrom": 0.04, "quench_ps": 13.8, "structure_from_learned_potential": {"lattice_angstrom": [[11.361, 0.0, 0.0], [0.0, 11.361, 0.0], [0.0, 0.0, 34.549]], "sites_fractional": [["Ge", 0.9981, 0.9739, 0.4114], ["Ge", 0.2409, 0.2583, 0.4226], ["Ge", 0.0215, 0.4825, 0.4318], ["Ge", 0.2953, 0.8098, 0.4158], ["Ge", 0.5034, 0.0079, 0.3996], ["Ge", 0.7304, 0.2099, 0.4098], ["Ge", 0.5103, 0.5105, 0.4158], ["Ge", 0.7349, 0.7226, 0.4143], ["Ge", 0.1234, 0.371, 0.3734], ["Ge", 0.3617, 0.1449, 0.371], ["Ge", 0.1462, 0.8858, 0.3683], ["Ge", 0.3731, 0.6326, 0.3756], ["Ge", 0.6247, 0.3707, 0.3733], ["Ge", 0.8734, 0.1054, 0.3683], ["Ge", 0.6305, 0.8639, 0.368], ["Ge", 0.8879, 0.6152, 0.3755], ["Ge", 0.997, 0.2473, 0.3309], ["Ge", 0.2586, 0.0114, 0.327], ["Ge", 0.0046, 0.7508, 0.3315], ["Ge", 0.2461, 0.5037, 0.3325], ["Ge", 0.5001, 0.2534, 0.3299], ["Ge", 0.7465, 0.9926, 0.3269], ["Ge", 0.4965, 0.7455, 0.3294], ["Ge", 0.7542, 0.5004, 0.3318], ["Ge", 0.125, 0.125, 0.2877], ["Ge", 0.375, 0.375, 0.2877], ["Ge", 0.125, 0.625, 0.2877], ["Ge", 0.375, 0.875, 0.2877], ["Ge", 0.625, 0.125, 0.2877], ["Ge", 0.875, 0.375, 0.2877], ["Ge", 0.625, 0.625, 0.2877], ["Ge", 0.875, 0.875, 0.2877], ["Ge", 0.0, 0.0, 0.2466], ["Ge", 0.25, 0.25, 0.2466], ["Ge", 0.0, 0.5, 0.2466], ["Ge", 0.25, 0.75, 0.2466], ["Ge", 0.5, 0.0, 0.2466], ["Ge", 0.75, 0.25, 0.2466], ["Ge", 0.5, 0.5, 0.2466], ["Ge", 0.75, 0.75, 0.2466], ["Ge", 0.125, 0.375, 0.2055], ["Ge", 0.375, 0.125, 0.2055], ["Ge", 0.125, 0.875, 0.2055], ["Ge", 0.375, 0.625, 0.2055], ["Ge", 0.625, 0.375, 0.2055], ["Ge", 0.875, 0.125, 0.2055], ["Ge", 0.625, 0.875, 0.2055], ["Ge", 0.875, 0.625, 0.2055], ["Ge", 0.0, 0.25, 0.1644], ["Ge", 0.25, 0.0, 0.1644], ["Ge", 0.0, 0.75, 0.1644], ["Ge", 0.25, 0.5, 0.1644], ["Ge", 0.5, 0.25, 0.1644], ["Ge", 0.75, 0.0, 0.1644], ["Ge", 0.5, 0.75, 0.1644], ["Ge", 0.75, 0.5, 0.1644], ["Ge", 0.125, 0.125, 0.1233], ["Ge", 0.375, 0.375, 0.1233], ["Ge", 0.125, 0.625, 0.1233], ["Ge", 0.375, 0.875, 0.1233], ["Ge", 0.625, 0.125, 0.1233], ["Ge", 0.875, 0.375, 0.1233], ["Ge", 0.625, 0.625, 0.1233], ["Ge", 0.875, 0.875, 0.1233], ["Ge", 0.9987, 0.9987, 0.0805], ["Ge", 0.25, 0.2511, 0.0816], ["Ge", 0.0002, 0.4976, 0.0825], ["Ge", 0.2518, 0.7541, 0.0791], ["Ge", 0.4967, 0.0005, 0.0799], ["Ge", 0.7561, 0.2464, 0.0818], ["Ge", 0.4989, 0.5019, 0.0809], ["Ge", 0.7475, 0.7551, 0.0815], ["Ge", 0.1294, 0.3784, 0.0408], ["Ge", 0.3669, 0.1252, 0.0383], ["Ge", 0.1282, 0.8854, 0.0369], ["Ge", 0.3816, 0.6314, 0.0369], ["Ge", 0.6328, 0.376, 0.0434], ["Ge", 0.8681, 0.1138, 0.0376], ["Ge", 0.6239, 0.8783, 0.0378], ["Ge", 0.8747, 0.6253, 0.0439], ["Ge", 0.0172, 0.2299, 0.0034], ["Ge", 0.2301, 0.0274, 0.9905], ["Ge", 0.0098, 0.7364, 0.0033], ["Ge", 0.2355, 0.5226, 0.9987], ["Ge", 0.516, 0.2417, 0.0049], ["Ge", 0.7228, 0.0132, 0.9903], ["Ge", 0.5234, 0.7401, 0.9939], ["Ge", 0.7369, 0.5202, 0.0016], ["O", 0.5043, 0.2051, 0.5551], ["O", 0.456, 0.4464, 0.7551], ["O", 0.5357, 0.3267, 0.6402], ["O", 0.1916, 0.4127, 0.766], ["Ba", 0.2431, 0.1137, 0.8417], ["O", 0.8397, 0.1688, 0.5283], ["O", 0.9529, 0.7589, 0.9567], ["O", 0.8498, 0.7455, 0.7904], ["O", 0.326, 0.9929, 0.5369], ["O", 0.1509, 0.3019, 0.8892], ["O", 0.8878, 0.2399, 0.8848], ["Hf", 0.1878, 0.2481, 0.6706], ["Hf", 0.5085, 0.9862, 0.7744], ["O", 0.4732, 0.1793, 0.7713], ["Ba", 0.5682, 0.6675, 0.5031], ["O", 0.9618, 0.8216, 0.4228], ["Ba", 0.7395, 0.9889, 0.4797], ["Hf", 0.2254, 0.1271, 0.5572], ["O", 0.2579, 0.3024, 0.5574], ["Ba", 0.1778, 0.4803, 0.8357], ["O", 0.6181, 0.0004, 0.5434], ["Ba", 0.1106, 0.9123, 0.6492], ["O", 0.9919, 0.3557, 0.56], ["O", 0.6919, 0.3303, 0.5782], ["Ba", 0.4906, 0.9927, 0.9126], ["O", 0.5154, 0.7929, 0.9471], ["O", 0.227, 0.9268, 0.8003], ["O", 0.0246, 0.3686, 0.4685], ["O", 0.8175, 0.1534, 0.6041], ["O", 0.0954, 0.0787, 0.5903], ["O", 0.7012, 0.1865, 0.8167], ["O", 0.6282, 0.6108, 0.427], ["O", 0.2109, 0.8068, 0.4592], ["O", 0.2659, 0.361, 0.6302], ["O", 0.3677, 0.6076, 0.8284], ["O", 0.1909, 0.8274, 0.5798], ["O", 0.7656, 0.4315, 0.6396], ["Ba", 0.7615, 0.7249, 0.9206], ["Hf", 0.0152, 0.4099, 0.7545], ["Hf", 0.0331, 0.2, 0.9114], ["O", 0.1761, 0.5519, 0.5682], ["Hf", 0.9274, 0.3888, 0.6655], ["O", 0.0178, 0.4992, 0.6318], ["O", 0.5288, 0.2016, 0.8888], ["Ba", 0.9656, 0.7345, 0.7196], ["O", 0.6387, 0.6339, 0.9858], ["O", 0.6077, 0.0135, 0.7259], ["O", 0.194, 0.7035, 0.6595], ["O", 0.4651, 0.4892, 0.4632], ["Hf", 0.6775, 0.7606, 0.7784], ["Hf", 0.4173, 0.3104, 0.5943], ["O", 0.8131, 0.2366, 0.4527], ["O", 0.1134, 0.1636, 0.4321], ["O", 0.063, 0.7662, 0.5155], ["O", 0.0817, 0.158, 0.5214], ["Hf", 0.3387, 0.2972, 0.7622], ["Hf", 0.2341, 0.8291, 0.5266], ["Ba", 0.998, 0.6958, 0.5935], ["Ba", 0.6823, 0.8356, 0.6564], ["Ba", 0.0104, 0.5004, 0.9338], ["Ba", 0.7096, 0.2809, 0.9304], ["Hf", 0.4927, 0.503, 0.808], ["O", 0.9145, 0.5722, 0.8717], ["O", 0.7428, 0.9802, 0.941], ["O", 0.6987, 0.7333, 0.7234], ["Ba", 0.3904, 0.3826, 0.9055], ["O", 0.4726, 0.8904, 0.6145], ["O", 0.2818, 0.9802, 0.946], ["O", 0.3239, 0.2935, 0.7037], ["O", 0.9076, 0.8179, 0.8687], ["Ba", 0.8237, 0.0243, 0.8549], ["O", 0.3715, 0.3322, 0.8223], ["O", 0.49, 0.3281, 0.9649], ["O", 0.034, 0.2658, 0.6302], ["O", 0.115, 0.1326, 0.9744], ["O", 0.1373, 0.7166, 0.8391], ["Ba", 0.6535, 0.5166, 0.7078], ["Ba", 0.8256, 0.4311, 0.5148], ["Ba", 0.4512, 0.0886, 0.6812], ["O", 0.2257, 0.6982, 0.7562], ["O", 0.2123, 0.1664, 0.7713], ["Hf", 0.2948, 0.7613, 0.8005], ["O", 0.2451, 0.4742, 0.9515], ["Hf", 0.9652, 0.1894, 0.5751], ["O", 0.7903, 0.4884, 0.9551], ["O", 0.0703, 0.3356, 0.701], ["O", 0.3438, 0.1296, 0.6043], ["O", 0.954, 0.2846, 0.9602], ["Hf", 0.1997, 0.0083, 0.7468], ["O", 0.9003, 0.8051, 0.6501], ["O", 0.2067, 0.0851, 0.6871], ["O", 0.677, 0.9293, 0.796], ["O", 0.4148, 0.9079, 0.4301], ["O", 0.3679, 0.9687, 0.7363], ["O", 0.735, 0.7819, 0.4609], ["Hf", 0.1262, 0.414, 0.5947], ["O", 0.0567, 0.0497, 0.8855], ["Hf", 0.9915, 0.1928, 0.4734], ["O", 0.1218, 0.6318, 0.9885], ["Hf", 0.5378, 0.2152, 0.8306], ["O", 0.4725, 0.8068, 0.7865], ["Ba", 0.3521, 0.6843, 0.6079], ["O", 0.6155, 0.0996, 0.4261], ["O", 0.7076, 0.5834, 0.5569], ["Ba", 0.8107, 0.3945, 0.8304], ["Hf", 0.041, 0.7201, 0.4621], ["O", 0.3558, 0.7126, 0.5262], ["O", 0.9047, 0.4884, 0.7132], ["O", 0.9249, 0.5803, 0.4617], ["O", 0.5821, 0.3996, 0.844], ["Ba", 0.1058, 0.8465, 0.9064], ["Ba", 0.2726, 0.4826, 0.5033], ["O", 0.6051, 0.1069, 0.6151], ["Hf", 0.9603, 0.6906, 0.8323], ["O", 0.4695, 0.47, 0.577], ["Ba", 0.8059, 0.1066, 0.7471], ["O", 0.9555, 0.0232, 0.4583], ["O", 0.1426, 0.5815, 0.443], ["Hf", 0.6338, 0.5021, 0.6002], ["O", 0.0478, 0.9436, 0.73], ["O", 0.469, 0.0442, 0.8324], ["O", 0.6357, 0.5939, 0.7944], ["O", 0.5894, 0.6157, 0.6408], ["O", 0.612, 0.129, 0.9824], ["O", 0.9885, 0.5341, 0.7951], ["Ba", 0.2748, 0.5574, 0.7044], ["O", 0.8018, 0.2508, 0.6837], ["Hf", 0.7002, 0.2568, 0.6374], ["Hf", 0.6842, 0.159, 0.5609], ["Hf", 0.4725, 0.0174, 0.5788], ["O", 0.927, 0.2858, 0.7769]]}, "structure_after_r2scan": {"lattice_angstrom": [[11.361, 0.0, 0.0], [0.0, 11.361, 0.0], [0.0, 0.0, 34.549]], "sites_fractional": [["Ge", 0.0015, 0.9841, 0.4137], ["Ge", 0.2234, 0.2351, 0.4263], ["Ge", 0.0295, 0.47, 0.4335], ["Ge", 0.296, 0.8086, 0.4147], ["Ge", 0.4997, 0.0076, 0.3987], ["Ge", 0.7249, 0.2099, 0.4099], ["Ge", 0.5117, 0.5106, 0.4148], ["Ge", 0.7393, 0.7193, 0.4153], ["Ge", 0.1229, 0.3677, 0.373], ["Ge", 0.3553, 0.1444, 0.3698], ["Ge", 0.1448, 0.8915, 0.3703], ["Ge", 0.3734, 0.6309, 0.3761], ["Ge", 0.6222, 0.3697, 0.3733], ["Ge", 0.8723, 0.1055, 0.3699], ["Ge", 0.6325, 0.8636, 0.3678], ["Ge", 0.8824, 0.623, 0.3706], ["Ge", 0.9947, 0.2461, 0.3311], ["Ge", 0.2572, 0.0085, 0.3264], ["Ge", 0.0097, 0.7554, 0.3315], ["Ge", 0.2463, 0.5027, 0.3325], ["Ge", 0.4985, 0.2518, 0.3296], ["Ge", 0.7482, 0.9938, 0.3271], ["Ge", 0.4968, 0.7441, 0.3297], ["Ge", 0.7512, 0.4976, 0.331], ["Ge", 0.125, 0.125, 0.2877], ["Ge", 0.375, 0.375, 0.2877], ["Ge", 0.125, 0.625, 0.2877], ["Ge", 0.375, 0.875, 0.2877], ["Ge", 0.625, 0.125, 0.2877], ["Ge", 0.875, 0.375, 0.2877], ["Ge", 0.625, 0.625, 0.2877], ["Ge", 0.875, 0.875, 0.2877], ["Ge", 0.0, 0.0, 0.2466], ["Ge", 0.25, 0.25, 0.2466], ["Ge", 0.0, 0.5, 0.2466], ["Ge", 0.25, 0.75, 0.2466], ["Ge", 0.5, 0.0, 0.2466], ["Ge", 0.75, 0.25, 0.2466], ["Ge", 0.5, 0.5, 0.2466], ["Ge", 0.75, 0.75, 0.2466], ["Ge", 0.125, 0.375, 0.2055], ["Ge", 0.375, 0.125, 0.2055], ["Ge", 0.125, 0.875, 0.2055], ["Ge", 0.375, 0.625, 0.2055], ["Ge", 0.625, 0.375, 0.2055], ["Ge", 0.875, 0.125, 0.2055], ["Ge", 0.625, 0.875, 0.2055], ["Ge", 0.875, 0.625, 0.2055], ["Ge", 0.0, 0.25, 0.1644], ["Ge", 0.25, 0.0, 0.1644], ["Ge", 0.0, 0.75, 0.1644], ["Ge", 0.25, 0.5, 0.1644], ["Ge", 0.5, 0.25, 0.1644], ["Ge", 0.75, 0.0, 0.1644], ["Ge", 0.5, 0.75, 0.1644], ["Ge", 0.75, 0.5, 0.1644], ["Ge", 0.125, 0.125, 0.1233], ["Ge", 0.375, 0.375, 0.1233], ["Ge", 0.125, 0.625, 0.1233], ["Ge", 0.375, 0.875, 0.1233], ["Ge", 0.625, 0.125, 0.1233], ["Ge", 0.875, 0.375, 0.1233], ["Ge", 0.625, 0.625, 0.1233], ["Ge", 0.875, 0.875, 0.1233], ["Ge", 0.9994, 0.9978, 0.0812], ["Ge", 0.2503, 0.25, 0.0821], ["Ge", 0.0006, 0.497, 0.0828], ["Ge", 0.2522, 0.7524, 0.0799], ["Ge", 0.4959, 0.0009, 0.0809], ["Ge", 0.7558, 0.2467, 0.0824], ["Ge", 0.4996, 0.5013, 0.0818], ["Ge", 0.7481, 0.7534, 0.0824], ["Ge", 0.1278, 0.3751, 0.041], ["Ge", 0.3678, 0.1253, 0.0387], ["Ge", 0.128, 0.8828, 0.0379], ["Ge", 0.3805, 0.6276, 0.0379], ["Ge", 0.6322, 0.3758, 0.0439], ["Ge", 0.8689, 0.1141, 0.0387], ["Ge", 0.6212, 0.8755, 0.0401], ["Ge", 0.8735, 0.6236, 0.044], ["Ge", 0.0156, 0.2275, 0.0036], ["Ge", 0.2291, 0.0251, 0.9921], ["Ge", 0.0116, 0.7334, 0.0043], ["Ge", 0.2347, 0.5184, 1.0], ["Ge", 0.5165, 0.2422, 0.0053], ["Ge", 0.7201, 0.0115, 0.9943], ["Ge", 0.5229, 0.7365, 0.9962], ["Ge", 0.7362, 0.518, 0.0017], ["O", 0.5017, 0.1993, 0.5533], ["O", 0.4491, 0.4399, 0.7544], ["O", 0.5335, 0.3199, 0.6388], ["O", 0.1869, 0.4045, 0.7654], ["Ba", 0.2495, 0.1057, 0.8432], ["O", 0.8404, 0.1637, 0.5263], ["O", 0.9585, 0.7554, 0.9573], ["O", 0.842, 0.7374, 0.793], ["O", 0.3243, 0.9844, 0.5359], ["O", 0.1473, 0.2993, 0.8899], ["O", 0.8862, 0.2304, 0.8841], ["Hf", 0.1822, 0.2401, 0.6705], ["Hf", 0.5084, 0.9815, 0.7732], ["O", 0.4723, 0.1746, 0.7713], ["Ba", 0.5678, 0.6642, 0.5031], ["O", 0.976, 0.8245, 0.4241], ["Ba", 0.7219, 0.9802, 0.477], ["Hf", 0.2231, 0.1175, 0.5567], ["O", 0.2536, 0.2934, 0.5574], ["Ba", 0.1751, 0.4735, 0.8349], ["O", 0.6167, 0.9936, 0.5418], ["Ba", 0.1078, 0.9067, 0.6498], ["O", 0.9899, 0.3472, 0.5593], ["O", 0.6898, 0.3251, 0.5766], ["Ba", 0.4949, 0.991, 0.9172], ["O", 0.5068, 0.7885, 0.9498], ["O", 0.2267, 0.92, 0.8013], ["O", 0.0219, 0.3527, 0.4681], ["O", 0.8138, 0.1459, 0.6022], ["O", 0.0957, 0.0707, 0.5912], ["O", 0.6997, 0.1818, 0.8177], ["O", 0.6284, 0.6124, 0.4255], ["O", 0.2167, 0.7964, 0.4591], ["O", 0.2631, 0.3519, 0.6301], ["O", 0.3677, 0.6029, 0.8285], ["O", 0.1917, 0.8212, 0.5796], ["O", 0.7626, 0.4247, 0.6385], ["Ba", 0.7644, 0.7321, 0.9228], ["Hf", 0.0102, 0.4038, 0.7541], ["Hf", 0.0308, 0.1945, 0.9113], ["O", 0.1758, 0.5436, 0.5682], ["Hf", 0.9238, 0.3831, 0.665], ["O", 0.0164, 0.4908, 0.6311], ["O", 0.5186, 0.1963, 0.8887], ["Ba", 0.9579, 0.7289, 0.7208], ["O", 0.6403, 0.6341, 0.9871], ["O", 0.604, 0.0122, 0.7236], ["O", 0.1861, 0.6966, 0.6583], ["O", 0.4695, 0.4857, 0.4624], ["Hf", 0.6715, 0.7529, 0.7775], ["Hf", 0.4136, 0.3019, 0.5936], ["O", 0.798, 0.2385, 0.4542], ["O", 0.0932, 0.1401, 0.4316], ["O", 0.065, 0.7559, 0.5147], ["O", 0.0777, 0.1469, 0.5219], ["Hf", 0.3346, 0.2904, 0.7619], ["Hf", 0.2347, 0.8207, 0.5265], ["Ba", 0.0026, 0.6895, 0.5953], ["Ba", 0.6792, 0.8266, 0.6554], ["Ba", 0.0096, 0.4965, 0.9351], ["Ba", 0.7063, 0.277, 0.9288], ["Hf", 0.488, 0.4939, 0.8075], ["O", 0.9154, 0.5657, 0.8726], ["O", 0.7392, 0.967, 0.9464], ["O", 0.6994, 0.726, 0.7231], ["Ba", 0.3848, 0.3763, 0.9054], ["O", 0.4725, 0.8831, 0.6133], ["O", 0.2818, 0.9778, 0.9477], ["O", 0.3185, 0.2841, 0.7036], ["O", 0.9112, 0.8136, 0.8697], ["Ba", 0.8421, 0.0186, 0.8455], ["O", 0.3695, 0.3283, 0.8217], ["O", 0.491, 0.3239, 0.9643], ["O", 0.0298, 0.2582, 0.6297], ["O", 0.114, 0.1293, 0.9759], ["O", 0.1365, 0.709, 0.8387], ["Ba", 0.6479, 0.5081, 0.7083], ["Ba", 0.8251, 0.4324, 0.515], ["Ba", 0.4445, 0.081, 0.68], ["O", 0.2252, 0.6924, 0.7559], ["O", 0.2116, 0.1579, 0.7731], ["Hf", 0.2945, 0.7544, 0.8001], ["O", 0.2466, 0.4747, 0.9524], ["Hf", 0.9651, 0.1814, 0.5756], ["O", 0.7873, 0.483, 0.9555], ["O", 0.0661, 0.3299, 0.7007], ["O", 0.3436, 0.121, 0.6032], ["O", 0.9519, 0.2791, 0.9601], ["Hf", 0.1963, 0.0018, 0.748], ["O", 0.8989, 0.8011, 0.6515], ["O", 0.2002, 0.078, 0.6882], ["O", 0.6774, 0.9252, 0.7924], ["O", 0.4161, 0.9062, 0.4297], ["O", 0.3642, 0.961, 0.7363], ["O", 0.7461, 0.7704, 0.4625], ["Hf", 0.1249, 0.4055, 0.594], ["O", 0.0614, 0.0454, 0.8856], ["Hf", 0.9696, 0.1829, 0.4779], ["O", 0.1214, 0.6271, 0.9908], ["Hf", 0.536, 0.2086, 0.8303], ["O", 0.4748, 0.7998, 0.7854], ["Ba", 0.351, 0.6772, 0.6081], ["O", 0.6058, 0.1031, 0.4249], ["O", 0.7026, 0.5786, 0.5572], ["Ba", 0.808, 0.3898, 0.8301], ["Hf", 0.0472, 0.7127, 0.4612], ["O", 0.3577, 0.7055, 0.5272], ["O", 0.8996, 0.4819, 0.7128], ["O", 0.9283, 0.5708, 0.458], ["O", 0.58, 0.3933, 0.8442], ["Ba", 0.1103, 0.8408, 0.9064], ["Ba", 0.2819, 0.4754, 0.505], ["O", 0.6014, 0.102, 0.6129], ["Hf", 0.9586, 0.6836, 0.8332], ["O", 0.465, 0.4617, 0.5759], ["Ba", 0.8047, 0.0988, 0.7431], ["O", 0.9348, 0.0194, 0.4597], ["O", 0.1498, 0.5667, 0.4455], ["Hf", 0.6286, 0.4942, 0.5999], ["O", 0.0399, 0.9404, 0.7335], ["O", 0.4719, 0.0363, 0.8316], ["O", 0.6298, 0.5832, 0.7917], ["O", 0.583, 0.6063, 0.6407], ["O", 0.6129, 0.128, 0.9839], ["O", 0.9852, 0.5285, 0.7946], ["Ba", 0.268, 0.5496, 0.7035], ["O", 0.8001, 0.2436, 0.682], ["Hf", 0.6981, 0.2498, 0.6359], ["Hf", 0.6803, 0.1542, 0.5589], ["Hf", 0.4712, 0.0095, 0.5775], ["O", 0.9227, 0.2791, 0.7764]]}, "definitions": "The barrier for holes is the channel's valence edge less the insulator's, and that for electrons is the insulator's conduction edge less the channel's. By our own rule, the glass's valence edge passes over one filled level for every 20 anions, which in oxides usually puts it 0.2 to 0.7 eV under the highest, and with nitrogen can put it further. Its conduction edge passes over up to as many empty levels that are spread over fewer than ten atoms.", "run_times": ["r²SCAN and HSE06 on the channel's crystal in our DFT code (8 atoms): 44 s on 16 vCPUs (Intel Xeon).", "melt, quench and vibrations of the glass with PET-MAD, 6 runs (95 atoms): 847 to 1,868 s each on 4 vCPUs (AMD EPYC, Intel Xeon).", "r²SCAN relaxation of the glass in our DFT code, 6 runs (95 atoms): 130 to 1,600 s each on 16 vCPUs (AMD EPYC, Intel Xeon).", "levels of the glass in our DFT code, once with HSE06 and twice with dielectric-dependent PBE0, 6 runs (95 atoms): 449 to 1,434 s each on 16 vCPUs (AMD EPYC, Intel Xeon).", "melt and quench of the insulator on the channel with PET-MAD, 10 runs (219 atoms): 975 to 1,292 s each on 16 vCPUs (AMD EPYC).", "r²SCAN relaxation of the stack in our DFT code, 10 runs (219 atoms): 273 to 597 s each on 16 vCPUs (AMD EPYC)."]}